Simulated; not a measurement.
{"formula": "LiRhO2", "space_group": "R-3m", "property": "effective masses", "method": {"name": "r²SCAN without spin–orbit coupling or phonons, as the bare bands' conductivity masses, averaged over each edge's carriers at 300 K", "program": "The DFT code and BoltzTraP2 26.3.1"}, "notes": ["A carrier's mass is the harmonic mean over directions.", "The distance to the next band is the least at one k-point, among the states within 0.1 eV of the edge.", "Coordinates of k are in the reciprocal axes of the conventional cell.", "The remaining notes are on the crystal's structure and ground state.", "In our tests on compounds of Rh, Ir, Pd, Pt or Au with oxygen or a halogen, the gap in r²SCAN was typically 30 to 50% narrower than HSE06's, which may itself be too wide."], "caution": "Some of these results are doubtful; see the notes after them.", "structure": {"cell": {"a": 3.04, "c": 14.09}, "sites": [["Li", "3a", 0, 0, 0], ["Rh", "3b", 0, 0, 0.5], ["O", "6c", 0, 0, 0.2434]], "relaxed_in": "r²SCAN", "starting_structure": "a calculated one from the Materials Project"}, "values": {"electron_mass_mₑ": 1.2, "electron_masses_by_direction_mₑ": {"in the ab plane": 1.1, "along c": 1.5}, "electron_density_of_states_mass_mₑ": 4.1, "effective_density_of_conduction_states_at_300_K_per_cm3": 2.1e+20, "conduction_bottom_at": "near k = (0.28, 0, 1.1)", "distance_to_the_next_conduction_band_eV": 0.76, "hole_mass_mₑ": 3.8, "hole_masses_by_direction_mₑ": {"in the ab plane": 3.3, "along c": 5.6}, "hole_density_of_states_mass_mₑ": 12, "effective_density_of_valence_states_at_300_K_per_cm3": 1e+21, "valence_top_at": "near k = (0.22, 0, 1.01)", "distance_to_the_next_valence_band_eV": 0.53}, "ground_state": {"method": "r²SCAN", "program": "dft", "energy_above_hull_meV_per_atom": 0, "magnetic_order": "none"}, "notes_on_the_results": {"notes": ["The gap of these bands, 1.85 eV, is well under HSE06's with spin–orbit coupling, 3.36, but HSE06 can overstate the gaps of such compounds, so either may be the nearer."], "on_the_method": {"known_error": "We have no test on bands as narrow as its holes', whose masses depend strongly on the functional, and whose real carriers often hop as small polarons."}}, "run_times": {"this_property": ["r²SCAN single point with band energies, 6 runs (4 atoms, 256 k-points): from 4 s (bands at 2 k-points) to 7 s (bands at 284 k-points) on 4 vCPUs (AMD EPYC), summing to 33 s.", "BoltzTraP2, band interpolation and Boltzmann transport (4 atoms, 3 bands, 654 irreducible k-points): 21 s on 4 vCPUs (Intel Xeon).", "Together these used 3.6 vCPU-minutes."]}}